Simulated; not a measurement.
{"formula": "Cs3TlW2S8", "space_group": "P-3m1", "property": "spin–orbit splittings at the band edges", "method": {"name": "r²SCAN with spin–orbit coupling", "program": "dft", "known_error": "In our tests on 11 semiconductors with no atom heavier than tellurium, r²SCAN's split-off energies were typically 5% under the measured ones (in Carrier and Wei, arXiv:cond-mat/0403409), while its gaps are usually too narrow, and its spin splittings have had only one test against measurement (Sakano et al., arXiv:1205.3005)."}, "notes": ["The bands, and so the gap, were made self-consistent with spin–orbit coupling, with no atom moved.", "The crystal has an inversion, which with time reversal keeps every level twofold, so no band's spins are split.", "The remaining notes are on the crystal's structure and ground state.", "The gap in r²SCAN+rVV10 is typically 20 to 30% too narrow, by our tests.", "With spin–orbit coupling a gap in r²SCAN+rVV10 is usually too narrow, so it needn't be nearer the real one than the gap without."], "values": {"r²SCAN_gap_without_the_coupling_eV": 2.14, "r²SCAN_gap_with_the_coupling_eV": 1.99, "valence_top_at": "K", "conduction_bottom_at": "H", "valence_spin_splitting_meV": 0, "valence_spin_splitting_coefficient_α_eV_Å": 0, "conduction_spin_splitting_meV": 0, "conduction_spin_splitting_coefficient_α_eV_Å": 0}, "structure": {"cell": {"a": 7.321, "c": 9.94}, "sites": [["Cs", "1a", 0, 0, 0], ["Cs", "2d", "1/3", "2/3", 0.3602], ["Tl", "1b", 0, 0, 0.5], ["W", "2d", "1/3", "2/3", 0.7902], ["S", "2d", "1/3", "2/3", 1.0079], ["S", "6i", 0.1707, 0.8293, 0.7135]], "relaxed_in": "r²SCAN+rVV10", "starting_structure": "a calculated one from the Alexandria database"}, "ground_state": {"method": "r²SCAN+rVV10", "program": "dft", "energy_above_hull_meV_per_atom": 47, "magnetic_order": "none"}, "notes_on_the_results": {"notes": ["Without the coupling, neither edge is a threefold level that lies clear of the other bands, so no split-off energy is given."]}, "run_times": {"this_property": ["r²SCAN single point, 2 runs (14 atoms): 11 s (36 k-points) and 18 s (100 k-points) on 4 vCPUs (Intel Xeon).", "r²SCAN single point with band energies, 2 runs (14 atoms, 36 k-points): 10 s (bands at 9 k-points) and 22 s (bands at 26 k-points) on 4 vCPUs (Intel Xeon).", "r²SCAN+SOC single point with band energies (14 atoms, 36 k-points, with a search for the band edges over many further k-points): 19 s on 16 vCPUs (Intel Xeon).", "Together these used 9.1 vCPU-minutes."]}}